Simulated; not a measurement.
{"formula": "C4H5N3O5", "space_group": "Cmc2_1", "property": "spin–orbit splittings at the band edges", "method": {"name": "r²SCAN with spin–orbit coupling", "program": "dft", "known_error": "In our tests on 11 semiconductors with no atom heavier than tellurium, r²SCAN's split-off energies were typically 5% under the measured ones (in Carrier and Wei, arXiv:cond-mat/0403409), while its gaps are usually too narrow, and its spin splittings have had only one test against measurement (Sakano et al., arXiv:1205.3005)."}, "notes": ["The bands, and so the gap, were made self-consistent with spin–orbit coupling, with no atom moved.", "Coordinates of k are in the reciprocal axes of the conventional cell.", "The remaining notes are on the crystal's structure and ground state.", "In a crystal of molecules, the gap in r²SCAN+rVV10 was typically 35 to 45% narrower than by G₀W₀ in our tests."], "structure": {"cell": {"a": 5.858, "b": 14.132, "c": 7.52}, "sites": [["C", "4a", 0, 0.0701, 0], ["C", "4a", 0, 0.2158, 0.1756], ["C", "4a", 0, 0.2208, 0.8375], ["C", "4a", 0, 0.2706, 0.0094], ["H", "4a", 0, 0.0811, 0.2734], ["H", "4a", 0, 0.088, 0.7283], ["H", "4a", 0, 0.3642, 0.4059], ["H", "4a", 0, 0.3882, 0.607], ["H", "4a", 0, 0.4827, 0.9343], ["O", "4a", 0, 0.0169, 0.497], ["O", "4a", 0, 0.2501, 0.3247], ["O", "4a", 0, 0.259, 0.6925], ["O", "4a", 0, 0.4143, 0.8878], ["O", "4a", 0, 0.4174, 0.49], ["N", "4a", 0, 0.1192, 0.1569], ["N", "4a", 0, 0.1231, 0.8476], ["N", "4a", 0, 0.3617, 0.0329]], "relaxed_in": "r²SCAN+rVV10", "starting_structure": "a measured one from the Crystallography Open Database"}, "values": {"r²SCAN_gap_without_the_coupling_eV": 2.41, "r²SCAN_gap_with_the_coupling_eV": 2.41, "valence_top_at": "near k = (0.17, 0, 0)", "conduction_bottom_at": "zone-boundary point k = (0, 1, 0)", "valence_spin_splitting_meV": 0, "valence_spin_splitting_coefficient_α_eV_Å": "under 0.05", "conduction_spin_splitting_meV": 0, "conduction_spin_splitting_coefficient_α_eV_Å": "under 0.05"}, "ground_state": {"method": "r²SCAN+rVV10", "program": "dft", "energy_above_hull_meV_per_atom": 207, "magnetic_order": "none"}, "notes_on_the_results": {"notes": ["Without the coupling, neither edge is a threefold level that lies clear of the other bands, so no split-off energy is given.", "Spins at the valence edge: the band's two branches lie within 1 meV of each other. Near Γ they have no splitting that is linear in k, or one with a coefficient under 0.05 eV Å.", "Spins at the conduction edge: the band's two branches lie within 1 meV of each other. Near the zone-boundary point k = (0, 1, 0) they have no splitting that is linear in k, or one with a coefficient under 0.05 eV Å.", "The remaining notes are on the crystal's structure and ground state.", "Its volume ends 5% smaller than in the measured structure from which it began. The calculation leaves out thermal and zero-point expansion."]}, "run_times": {"this_property": ["r²SCAN single point (34 atoms, 36 k-points): 8 s on 4 vCPUs (AMD EPYC).", "r²SCAN single point (34 atoms, 120 k-points): 11 s on 16 vCPUs (AMD EPYC).", "r²SCAN single point with band energies (34 atoms, 36 k-points, bands at 48 k-points): 11 s on 16 vCPUs (AMD EPYC).", "r²SCAN single point with band energies (34 atoms, 36 k-points, bands at 8 k-points): 15 s on 4 vCPUs (AMD EPYC).", "r²SCAN+SOC single point with band energies (34 atoms, 36 k-points, with a search for the band edges over many further k-points): 39 s on 16 vCPUs (AMD EPYC).", "Together these used 18 vCPU-minutes."]}}